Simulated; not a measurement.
{"material": "amorphous SiO₂/largely crystalline HfO₂ with an oxide layer of 75% Sr and 25% Nd", "family": "dipole layers between amorphous silica and largely crystalline hafnia", "design": {"dopant": "Nd", "codopant": "Sr", "share": 75}, "added_cations_1e14_per_cm2": {"Nd": 1.81, "Sr": 5.44}, "method": "Learned potentials made this structure. NEP89 quenched the two films, and PET-MAD relaxed them, and then, with every mass set to 25 u, melted the middle of the stack at 5000 K, held it at 3200 K for 4.5 ps, cooled it to 1400 K in 9 ps and then to 100 K, and relaxed it. r²SCAN in our DFT code at 500 eV (PAW, Γ point, dipole correction) then relaxed it for up to 12 steps, towards 0.12 eV/Å. Atoms tagged 0 stayed where the potentials put them, and those tagged 2 moved as one body. The undoped stacks' and crystalline oxides' values were calculated beforehand in our DFT code, with the same PAW files. A threshold shift is the vacuum step of a blank, which is the same stack with a layer of HfO₂, less this stack's. The learned potential is poor for open 4f shells, so it melted La in place of Nd, and only the DFT relaxation tells the two apart. There Nd is trivalent, with its 4f electrons held in the core, so their levels are left out of the gap.", "check_against_measurements": "This method missed its check: for six elements, differences between mean shifts were 0.32 V off, where 0.25 was allowed and predicting no change gives 0.44. That supports a large change's direction, and not its size. The other quantities are unchecked. No measured shift was compared for Nd. Measured with Sr alone, in other stacks: the most negative of five caps of unknown dose (Kirsch et al., Applied Physics Letters, 2008), whose shifts were 0.25 to 0.6 V in size (Sivasubramani et al., VLSI Symposium 2007).", "limits": "There is no silicon channel, gate metal or fixed charge, and the layer was put at the interface by hand. The potentials have no explicit long-range electrostatics. PET-MAD's energies favour large dipoles more than r²SCAN's do, so it probably exaggerates differences between layers. The slab's free faces can set its gap. The melt's height is fixed by an assumed volume for each oxide, which the added thickness mostly repeats.", "note": "This is one small glass. Its step scatters from glass to glass by 0.6 to 1.2 V, depending on the layer, so only the mean of many is a prediction. A state's shares are as our DFT code divides it among the atoms, and another division would give other shares.", "caution": "Some of these results are doubtful; see the notes after them.", "zero_of_the_shifts": "The blank only adds HfO₂ to HfO₂, which should shift nothing, yet its vacuum step lies 0.26 ± 0.05 V from that of the stack with no layer, for an unknown cause. So the zero of these shifts is unsure by about that much, and those from the blank were mostly more negative than the measured ones.", "threshold_shift_of_all_cells_V": {"mean": -0.955, "standard_error": 0.083, "cells": 128, "mean_from_the_stack_with_no_layer": -0.69}, "r2SCAN": {"vacuum_step_hafnia_less_silica_eV": -1.834, "slab_gap_eV": 2.843, "highest_filled_state_shares": {"O": 0.94, "Si": 0.06, "Hf": 0.0, "Sr": 0.0, "Nd": 0.0}, "lowest_empty_state_shares": {"O": 0.4, "Si": 0.0, "Hf": 0.6, "Sr": 0.0, "Nd": 0.0}, "threshold_shift_V": 0.245, "largest_force_left_eV_per_angstrom": 0.315, "dopants": {"Nd": {"effective_coordination_number": 4.92, "oxygen_bond_angstrom": 2.385, "share_of_its_oxygens_on_Si": 0.4, "share_of_its_oxygens_on_Hf": 0.5}, "Sr": {"effective_coordination_number": 4.84, "oxygen_bond_angstrom": 2.495, "share_of_its_oxygens_on_Si": 0.72, "share_of_its_oxygens_on_Hf": 0.24}}, "Si_O_Si_bridges": 40, "oxygens_on_one_Si": 16, "O_O_bonds": 0}, "structure_from_the_learned_potentials": {"cell_angstrom": [10.5, 10.5, 29.0], "elements": "O Si O O Si O O O O O O O Si Si O O Si Si O O Si O O O O O O Si Si O Si Si O Si Si Si O Si O O O Si Si O O O O O Si Si O O Si Si O O O O O O Si O O O O Si O O O O Si O O O O Hf O O Hf O O O O O O O Hf O O O O O O Hf O O O O Hf O O O Hf Hf O O Hf Hf O O O O O O O O Hf O Hf O Hf Hf O Hf O Hf O Hf O Hf Hf O Hf O O Hf O Hf Hf O O Hf O Hf Sr O O O O Sr Sr Sr Sr Nd O O O O O Nd Sr", "tags": "11101010001001110000010010011111101100010101111100010010000101001011001012222211221111222121212211221211112221111112122212222121211121212221121111111111111111111", "positions_angstrom": [[2.268, 6.369, 9.288], [1.061, 7.176, 15.201], [0.144, 2.62, 11.903], [10.174, 3.996, 5.147], [9.103, 6.254, 13.742], [6.128, 1.006, 5.625], [5.304, 1.538, 9.969], [4.032, 7.667, 8.248], [0.287, 7.834, 7.463], [8.171, 8.088, 7.812], [9.458, 4.703, 13.87], [9.475, 1.37, 5.538], [5.433, 10.312, 6.519], [3.068, 4.914, 9.359], [9.942, 8.544, 9.763], [9.196, 0.341, 11.733], [9.619, 8.668, 8.213], [2.504, 10.096, 6.781], [2.319, 4.42, 5.525], [2.261, 8.677, 5.978], [0.765, 8.012, 5.918], [7.036, 6.902, 9.919], [1.303, 0.606, 6.408], [10.314, 9.224, 5.308], [7.134, 8.86, 11.594], [5.412, 8.695, 6.202], [7.575, 3.194, 5.449], [5.13, 4.914, 11.862], [5.631, 1.932, 11.515], [4.33, 5.024, 10.418], [7.219, 7.23, 11.476], [7.795, 10.175, 12.326], [10.121, 4.093, 9.76], [4.936, 7.294, 6.944], [7.689, 2.648, 16.755], [0.692, 3.085, 10.378], [6.409, 2.52, 7.751], [6.594, 1.3, 8.812], [6.242, 6.45, 7.391], [2.137, 3.753, 10.106], [8.523, 5.543, 8.371], [0.147, 0.96, 11.454], [10.264, 0.127, 6.192], [7.871, 1.34, 9.688], [1.757, 5.732, 15.375], [4.314, 1.717, 12.393], [8.603, 6.731, 12.216], [6.778, 0.995, 12.245], [9.132, 2.937, 5.855], [0.816, 5.0, 5.779], [6.099, 10.469, 8.002], [1.252, 0.067, 12.128], [6.217, 2.586, 6.126], [9.75, 4.507, 8.245], [6.03, 6.286, 12.12], [9.269, 3.171, 7.459], [0.504, 5.069, 7.377], [4.152, 6.164, 6.068], [0.719, 6.55, 5.215], [2.751, 8.547, 10.616], [3.755, 4.588, 6.298], [4.313, 4.72, 13.224], [2.544, 9.824, 8.373], [3.454, 4.271, 7.862], [10.496, 7.14, 13.903], [7.463, 6.754, 8.384], [0.72, 1.487, 9.946], [7.973, 6.704, 14.82], [3.888, 0.28, 6.378], [4.923, 3.544, 5.8], [2.758, 8.018, 9.137], [9.679, 10.195, 7.655], [0.657, 1.413, 16.808], [2.716, 2.51, 21.833], [10.491, 2.501, 22.028], [4.12, 7.751, 22.323], [2.749, 0.753, 23.784], [8.0, 0.753, 23.784], [7.78, 5.962, 19.763], [0.138, 7.519, 16.47], [10.484, 5.998, 22.032], [7.994, 4.252, 23.799], [1.004, 9.534, 18.145], [8.635, 6.487, 17.948], [3.824, 0.663, 20.103], [5.469, 4.653, 16.268], [9.367, 4.248, 22.323], [2.744, 4.25, 23.794], [0.31, 0.746, 23.843], [6.146, 3.53, 11.747], [2.708, 5.996, 21.836], [3.682, 9.486, 18.099], [7.958, 5.996, 21.838], [7.178, 5.938, 16.484], [7.967, 2.512, 21.838], [10.491, 9.496, 22.024], [6.499, 4.114, 19.814], [1.285, 7.483, 19.511], [1.458, 2.501, 23.416], [7.997, 7.749, 23.789], [1.321, 0.969, 19.706], [5.556, 7.756, 23.853], [5.149, 7.79, 18.445], [10.295, 0.677, 18.393], [3.744, 6.008, 18.143], [8.998, 4.271, 20.183], [4.12, 4.252, 22.323], [6.709, 2.504, 23.42], [5.237, 9.501, 22.031], [1.47, 4.229, 19.271], [9.102, 0.773, 20.194], [8.107, 9.818, 13.818], [9.106, 7.745, 20.186], [3.887, 4.269, 20.199], [6.227, 9.577, 18.189], [0.306, 7.749, 23.848], [5.054, 4.266, 18.339], [5.56, 0.752, 23.846], [9.372, 7.747, 22.32], [5.553, 4.252, 23.852], [7.617, 9.584, 19.75], [4.126, 0.754, 22.319], [2.745, 7.749, 23.791], [6.704, 6.001, 23.423], [5.242, 2.505, 22.03], [7.777, 2.56, 19.759], [5.234, 6.004, 22.037], [2.442, 9.473, 19.672], [2.715, 9.5, 21.835], [2.506, 5.897, 19.713], [10.155, 7.882, 18.333], [3.785, 2.552, 18.196], [1.457, 9.496, 23.415], [2.193, 8.312, 14.923], [7.967, 9.499, 21.836], [2.507, 2.606, 19.755], [0.303, 4.248, 23.849], [9.377, 0.748, 22.318], [6.707, 9.501, 23.417], [3.794, 7.81, 20.144], [8.926, 9.56, 18.129], [1.453, 5.996, 23.42], [6.571, 7.811, 19.938], [5.016, 0.757, 18.325], [0.564, 8.252, 11.729], [6.352, 2.539, 17.773], [7.492, 1.867, 15.382], [5.786, 7.551, 16.445], [8.734, 2.049, 17.918], [0.656, 3.638, 15.66], [8.37, 2.829, 12.978], [7.062, 9.728, 15.836], [4.03, 6.399, 15.046], [4.62, 2.631, 14.669], [6.546, 0.893, 19.829], [2.598, 2.175, 15.048], [6.242, 5.975, 18.378], [4.747, 0.656, 16.277], [8.191, 4.161, 16.543], [2.393, 0.052, 15.986], [3.076, 0.459, 10.522]]}, "structure_after_r2SCAN": {"cell_angstrom": [10.5, 10.5, 29.0], "elements": "O Si O O Si O O O O O O O Si Si O O Si Si O O Si O O O O O O Si Si O Si Si O Si Si Si O Si O O O Si Si O O O O O Si Si O O Si Si O O O O O O Si O O O O Si O O O O Si O O O O Hf O O Hf O O O O O O O Hf O O O O O O Hf O O O O Hf O O O Hf Hf O O Hf Hf O O O O O O O O Hf O Hf O Hf Hf O Hf O Hf O Hf O Hf Hf O Hf O O Hf O Hf Hf O O Hf O Hf Sr O O O O Sr Sr Sr Sr Nd O O O O O Nd Sr", "tags": "11101010001001110000010010011111101100010101111100010010000101001011001012222211221111222121212211221211112221111112122212222121211121212221121111111111111111111", "positions_angstrom": [[2.202, 6.448, 9.223], [0.768, 7.435, 15.038], [0.128, 2.785, 11.951], [10.174, 3.996, 5.147], [8.793, 6.517, 13.612], [6.128, 1.006, 5.625], [5.279, 1.6, 9.923], [4.032, 7.667, 8.248], [0.287, 7.834, 7.463], [8.171, 8.088, 7.812], [9.193, 4.999, 13.868], [9.475, 1.37, 5.538], [5.433, 10.312, 6.519], [3.035, 5.02, 9.279], [9.937, 8.564, 9.761], [9.262, 0.425, 11.732], [9.619, 8.668, 8.213], [2.504, 10.096, 6.781], [2.319, 4.42, 5.525], [2.261, 8.677, 5.978], [0.765, 8.012, 5.918], [6.935, 7.025, 9.856], [1.303, 0.606, 6.408], [10.314, 9.224, 5.308], [7.091, 9.031, 11.58], [5.412, 8.695, 6.202], [7.575, 3.194, 5.449], [5.067, 5.098, 11.621], [5.599, 2.083, 11.442], [4.404, 5.217, 10.144], [7.125, 7.406, 11.386], [7.792, 10.367, 12.277], [10.132, 4.112, 9.758], [4.936, 7.294, 6.944], [6.896, 3.185, 16.238], [0.742, 3.192, 10.437], [6.409, 2.52, 7.751], [6.594, 1.3, 8.812], [6.242, 6.45, 7.391], [2.162, 3.899, 10.15], [8.523, 5.543, 8.371], [0.2, 1.122, 11.596], [10.264, 0.127, 6.192], [7.86, 1.316, 9.695], [1.598, 6.089, 14.76], [4.274, 1.868, 12.31], [8.518, 6.822, 12.002], [6.768, 1.174, 12.15], [9.132, 2.937, 5.855], [0.816, 5.0, 5.779], [6.099, 10.469, 8.002], [1.289, 0.246, 12.342], [6.217, 2.586, 6.126], [9.75, 4.507, 8.245], [5.889, 6.493, 12.022], [9.269, 3.171, 7.459], [0.504, 5.069, 7.377], [4.152, 6.164, 6.068], [0.719, 6.55, 5.215], [2.748, 8.572, 10.628], [3.755, 4.588, 6.298], [4.012, 4.943, 12.798], [2.544, 9.824, 8.373], [3.454, 4.271, 7.862], [10.051, 7.523, 13.902], [7.463, 6.754, 8.384], [0.828, 1.573, 10.081], [7.451, 7.019, 14.366], [3.888, 0.28, 6.378], [4.923, 3.544, 5.8], [2.749, 8.075, 9.119], [9.679, 10.195, 7.655], [-0.135, 1.831, 16.146], [1.894, 3.075, 21.239], [9.668, 3.067, 21.434], [3.298, 8.316, 21.729], [1.926, 1.318, 23.19], [7.178, 1.318, 23.191], [6.988, 6.51, 19.185], [0.005, 7.343, 16.464], [9.662, 6.563, 21.438], [7.172, 4.817, 23.205], [0.218, 9.985, 17.522], [7.86, 7.079, 17.386], [3.015, 1.27, 19.539], [4.72, 5.202, 15.731], [8.545, 4.814, 21.73], [1.922, 4.815, 23.2], [-0.512, 1.312, 23.249], [6.064, 3.71, 11.608], [1.886, 6.561, 21.242], [2.896, 10.062, 17.548], [7.136, 6.561, 21.244], [6.446, 6.481, 15.973], [7.145, 3.077, 21.244], [9.669, 10.061, 21.43], [5.692, 4.64, 19.232], [0.49, 8.113, 19.17], [0.636, 3.066, 22.822], [7.175, 8.314, 23.195], [0.532, 1.508, 19.037], [4.734, 8.321, 23.259], [4.364, 8.349, 17.858], [9.512, 1.145, 17.74], [2.973, 6.583, 17.597], [8.201, 4.825, 19.589], [3.298, 4.818, 21.729], [5.887, 3.069, 22.826], [4.415, 10.066, 21.438], [0.694, 4.77, 18.568], [8.321, 1.305, 19.593], [8.023, 10.103, 13.81], [8.324, 8.279, 19.606], [3.047, 4.84, 19.613], [5.451, 10.14, 17.614], [-0.516, 8.315, 23.254], [4.254, 4.843, 17.764], [4.738, 1.318, 23.252], [8.55, 8.312, 21.726], [4.731, 4.817, 23.258], [6.85, 10.131, 19.144], [3.304, 1.319, 21.726], [1.923, 8.314, 23.197], [5.882, 6.566, 22.83], [4.419, 3.07, 21.437], [6.989, 3.095, 19.175], [4.412, 6.569, 21.443], [1.634, 10.005, 19.088], [1.893, 10.065, 21.241], [1.684, 6.463, 19.098], [9.446, 8.356, 17.825], [2.976, 3.119, 17.585], [0.635, 10.062, 22.822], [1.703, 8.722, 14.712], [7.145, 10.065, 21.242], [1.711, 3.15, 19.163], [-0.519, 4.813, 23.256], [8.555, 1.314, 21.724], [5.885, 10.066, 22.824], [3.02, 8.374, 19.552], [8.163, 10.026, 17.525], [0.631, 6.561, 22.826], [5.783, 8.376, 19.35], [4.22, 1.302, 17.788], [0.488, 8.39, 11.742], [5.537, 3.05, 17.206], [6.67, 2.47, 14.833], [5.097, 8.103, 15.849], [7.929, 2.496, 17.334], [0.367, 4.2, 15.596], [8.264, 3.098, 12.857], [6.219, 10.35, 15.278], [3.669, 6.976, 14.143], [4.052, 3.127, 14.359], [5.756, 1.44, 19.269], [1.958, 2.684, 14.55], [5.449, 6.535, 17.836], [4.01, 1.131, 15.746], [7.374, 4.701, 16.188], [1.695, 0.576, 15.322], [3.09, 0.495, 10.519]]}, "notes_on_the_results": {"known_limit": "Where our DFT code holds a lanthanide's 4f shell in the core, it uses pslibrary's PAW files with an added f projector. That projector was set by agreement with VASP, so a repeat in VASP isn't wholly independent. "}, "run_times": ["melt and quench of 2 cells with the learned potential PET-MAD, 64 runs (161 atoms): 1,930 to 5,712 s each on 4 vCPUs (AMD EPYC, Intel Xeon).", "r²SCAN relaxation in our DFT code, 128 runs (161 atoms): 146 to 1,354 s each on 16 vCPUs (AMD EPYC, Intel Xeon).", "HSE06 single point in our DFT code, 4 runs (161 atoms): 535 to 1,103 s each on 16 vCPUs (AMD EPYC, Intel Xeon)."]}